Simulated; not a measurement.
{"formula": "Mg4MnTe4Se", "space_group": "I-4", "property": "magnetic ground state among collinear orders", "method": {"name": "r²SCAN+rVV10", "program": "dft", "known_error": "On insulators without a U in our tests, it told rightly whether a magnet has a net moment or is an antiferromagnet in 124 of 135, missed measured ordered moments by 0.4 μB on average, and gave an order to 9 of 22 that really have none. Its competing phases and elements may have used one too. Put on one zero, their energies agreed within 0.13 meV per atom in nine of ten, but about one magnetic run in fifty ended in another state."}, "notes": ["The moments are spins alone, and a site's is that within a sphere whose radius is about 0.4 of its atom's shortest bond.", "The values with spin–orbit coupling rest on a further run, with no atom moved and the spins started along c. All the others leave it out.", "Without a U, the gap in r²SCAN+rVV10 of a compound with moments on an open d shell can be several times too narrow.", "With spin–orbit coupling a gap in r²SCAN+rVV10 is usually too narrow, so it needn't be nearer the real one than the gap without."], "caution": "Some of these results are doubtful; see the notes after them.", "structure": {"cell": {"a": 9.968, "c": 6.315}, "sites": [["Mg", "8g", 0.0946, 0.3089, 0.4828], ["Mn", "2a", 0, 0, 0], ["Te", "8g", 0.0989, 0.7985, 0.7536], ["Se", "2c", 0, 0.5, 0.25]], "relaxed_in": "r²SCAN+rVV10", "starting_structure": "a calculated one, made by putting other elements into a structure from the Materials Project or the Crystallography Open Database and relaxing it with the learned potential PET-OMat"}, "values": {"magnetic_order": "antiferromagnetic", "kind_of_order_is_decided_in_this_method": true, "net_moment_μB_per_formula_unit": 0.0, "site_moments_μB": {"Mn": [4.4, -4.4]}, "with_spin_orbit": {"sizes_of_spin_moments_μB": {"Mn": 4.39}}, "without_it_on_the_same_k_points": {"sizes_of_spin_moments_μB": {"Mn": 4.4}}, "list_of_orders": [{"order": "the ground state's order (spins opposed in none of the Mn–Mn pairs at 6.31 Å and all at 7.72 Å)", "energy_meV_per_magnetic_atom": -1.0}, {"order": "spins opposed in all of the Mn–Mn pairs at 6.31 Å and half at 7.72 Å", "energy_meV_per_magnetic_atom": -0.8}, {"order": "spins opposed in none of the Mn–Mn pairs at 6.31 Å and half at 7.72 Å", "energy_meV_per_magnetic_atom": -0.6}, {"order": "parallel spins", "energy_meV_per_magnetic_atom": 0}]}, "ground_state": {"method": "r²SCAN+rVV10", "program": "dft", "energy_above_hull_meV_per_atom": 21}, "notes_on_the_results": {"notes": ["By their coarse meshes of k-points, the list's energies can be several meV off.", "Spins are parallel out to 6.31 Å, and opposed in all of the Mn–Mn pairs at 7.72 Å and in none at 9.97 Å. The spins form alternating (100) layers, 5.0 Å apart. With its spins parallel, the net moment is 5.00 μB per formula unit, which counts the spin outside the spheres too.", "This is the lowest state found from four collinear starts. The list's distances and energies, per Mn, are from rougher runs with fewer k-points, on the structure relaxed from parallel spins. With the full k-points, and relaxed only where that promised a gain, this state lies 0.9 meV per Mn below parallel spins. Relaxing this order promised next to no gain, so its structure is the one to which the parallel start relaxed.", "The ground state's band edges weren't searched for again with spin–orbit coupling, so its gap with that may be too wide."]}}